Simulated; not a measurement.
{"formula": "LiUSiO5", "space_group": "C2/c", "property": "electric field gradients and quadrupole couplings", "method": {"name": "r²SCAN+U (U = 1 eV on uranium)", "program": "dft", "known_error": "In our tests on 74 crystals, none a known magnet or with a U, 83 quadrupole couplings lay typically 10% from the measured ones, but small ones can be far off, and in four salts with nearly degenerate d orbitals Fe's Mössbauer splittings were mostly 1.6 to 3 times too large."}, "notes": ["The gradients are for atoms at rest. Vzz is the tensor's principal value of largest size. A coupling is the size of eQVzz/h, for the isotope's tabulated quadrupole moment Q (Stone, IAEA, INDC(NDS)-0833, 2021). A site's number counts its element's sites in the structure's order.", "Spin–orbit coupling is left out, which can move the gradients at and beside U. In our tests it moved some heavy elements' by next to nothing, and Bi's in Bi₂Se₃ by over half.", "The gradients are those of the magnetic state, whose order, uneven filling of the orbitals or slight distortion can give a site a gradient or an asymmetry that the structure's symmetry forbids. Where it makes a site's atoms differ, the largest is given. An NQR line leaves out the hyperfine field of that order, which would split it.", "The remaining notes are on the crystal's structure and ground state.", "The ground state's moments on uranium are the spins alone, without the orbital moments that spin–orbit coupling brings. The real moments on uranium, and their order, may be quite different, or they may vanish.", "In our tests on UO₂, CeO₂ and CeF₃, the gap in r²SCAN+U was about 1 to 3 eV too narrow (against the measured gaps in Chen and Kaltsoyannis, J. Phys. Chem. C 126, 11426, 2022; Lukens et al., Chemical Science, 2023; and Itoh et al., Journal of Luminescence, 2009).", "With spin–orbit coupling a gap in r²SCAN+U is usually too narrow, so it needn't be nearer the real one than the gap without.", "r²SCAN+U can choose the wrong magnetic order, or give one to a crystal that really has none."], "caution": "Some of these results are doubtful; see the notes after them.", "values": {"sites": {"Li": {"Vzz_1e21_V_per_m2": 0.2, "asymmetry": 0.96, "Vzz_axis": "at 90° to its shortest bond (to O)", "isotope": "7Li", "quadrupole_coupling_size_MHz": 0.197, "highest_NQR_line_MHz": 0.113}, "U": {"Vzz_1e21_V_per_m2": null}, "Si": {"Vzz_1e21_V_per_m2": 0.99, "asymmetry": 0.73}, "O1": {"Vzz_1e21_V_per_m2": 1.81, "asymmetry": 0.9, "isotope": "17O", "quadrupole_coupling_size_MHz": 1.12, "highest_NQR_line_MHz": 0.301}, "O2": {"Vzz_1e21_V_per_m2": 4.87, "asymmetry": 0.11, "isotope": "17O", "quadrupole_coupling_size_MHz": 3.01, "highest_NQR_line_MHz": 0.902}, "O3": {"Vzz_1e21_V_per_m2": 4.9, "asymmetry": 0.37, "isotope": "17O", "quadrupole_coupling_size_MHz": 3.03, "highest_NQR_line_MHz": 0.887}}}, "structure": {"cell": {"a": 7.905, "b": 8.236, "c": 7.916, "beta": 119.57}, "sites": [["Li", "4e", 0, 0.3262, 0.25], ["U", "4a", 0, 0, 0], ["Si", "4e", 0, 0.6378, 0.25], ["O", "4e", 0, 0.0934, 0.25], ["O", "8f", 0.0102, 0.2483, 0.587], ["O", "8f", 0.1833, 0.4884, 0.8475]], "relaxed_in": "r²SCAN+U (U = 1 eV on uranium)", "starting_structure": "a calculated one from the Alexandria database"}, "ground_state": {"method": "r²SCAN+U", "program": "dft", "energy_above_hull_meV_per_atom": 17, "magnetic_order": "antiferromagnetic"}, "notes_on_the_results": {"notes": ["In 10²¹ V/m², Vzz comes out as −12.8 (asymmetry 0.65) at U. That isn't given as a value, since the f shell may be partly filled, and this calculation can't be relied on for which of its orbitals are filled.", "Where the asymmetry is near 1, Vzz's sign and axis say little.", "The remaining notes are on the crystal's structure and ground state.", "The electrons with a U may settle in several states, and this is the lowest that a search found in this cell."]}, "run_times": {"this_property": ["r²SCAN+U single point with electric field gradients (16 atoms, 175 k-points, spin-polarised): 45 s on 16 vCPUs (Intel Xeon)."]}}